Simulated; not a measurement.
{"formula": "V2Mn3Ga", "space_group": "Cmmm", "property": "magnetic moments under pressure", "method": {"name": "r²SCAN, from cells of slightly less and more volume with the shape and atoms relaxed, at 0 K", "program": "dft", "known_error": "In our tests of r²SCAN on three strongly magnetic metals, the net moment's fall with pressure was within 12% of the measured one in two of them, but three times too small in YFe₂, and in 29 crystals whose d ln m/d ln V was 1 or more, another meta-GGA found no magnetic order in half, and typically differed by a factor of two in the rest."}, "notes": ["r²SCAN can give V, Cr or Mn moments that are too large, or that the real metal lacks, and may then make it far too soft. In one test, on ten metals in which a third or more of the atoms were of those elements and had at least 1 μB, three bulk moduli were 24 to 43% below the measured ones, and the rest within 18%.", "The remaining notes are on the crystal's structure and ground state.", "r²SCAN can give a metal moments that are too large, or that the real one lacks, and can choose the wrong order.", "r²SCAN's large moments on V or Mn made several metals' volumes over 5% too large in our tests."], "structure": {"cell": {"a": 4.22, "b": 12.662, "c": 3.073}, "sites": [["V", "4i", 0, 0.3371, 0], ["Mn", "2c", 0.5, 0, 0.5], ["Mn", "4j", 0, 0.1691, 0.5], ["Ga", "2a", 0, 0, 0]], "relaxed_in": "r²SCAN", "starting_structure": "a calculated one from the Alexandria database"}, "values": {"log_moment_slope_with_log_volume": 1.21, "hydrostatic_bulk_modulus_GPa": 95.8}, "ground_state": {"method": "r²SCAN", "program": "dft", "energy_above_hull_meV_per_atom": 3, "magnetic_order": "ferrimagnetic"}, "notes_on_the_results": {"notes": ["With 2% less and more volume (steps of 0.02 in ln V), and the shape and atoms relaxed, in the same magnetic order, the pressure changes by +2.01 and −1.82 GPa, which is a bulk modulus of 95.8 GPa. Each 1% of volume changes a by 0.33%, b by 0.30% and c by 0.37%.", "The integral of the spin density's size, which is 2.49 μB per atom, changes by −2.48% when squeezed and by +2.37% when stretched, so d ln m/d ln V is 1.21. The net moment changes by −0.077 and +0.087 μB per formula unit."]}, "run_times": {"this_property": ["r²SCAN relaxation in a fixed cell, 6 runs (6 atoms, 1,080 k-points, spin-polarised): from 12 s (1 step) to 22 s (4 steps) on 16 vCPUs (AMD EPYC), summing to 1.9 min."]}}